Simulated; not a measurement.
{"formula": "MgHgSe2", "space_group": "Cm", "property": "Seebeck coefficient against doping and temperature", "of": {"carriers": "holes"}, "method": {"name": "Boltzmann equation at a constant relaxation time, on r²SCAN's bands with spin–orbit coupling and without rVV10", "program": "The DFT code and BoltzTraP2 26.3.1", "known_error": "In our tests on 18 doped crystals with gaps under 1 eV in r²SCAN, it missed 76 measured coefficients by 24 μV/K in the median, and nine in ten by under 100."}, "notes": ["BoltzTraP2 interpolated the bands from 221 k-points that symmetry leaves distinct, and misses further points near the edges by about 1 meV.", "Each mass is that of one parabolic band with as many holes and the same conductivity or Seebeck coefficient.", "The values without an axis are for grains of all orientations side by side. In so low a symmetry the axes are the conductivity's principal ones, which are found anew at each doping and temperature.", "While one sign of carrier conducts, the coefficient depends on how the relaxation time changes with energy, and not on its length. The second set of values has scattering in proportion to the density of states, which in doped crystals missed measurements by more, nearly always falling short, and sometimes had the wrong sign.", "Doping only moves the Fermi level in the static crystal's bands, which is crude at 10²¹ per cm³. Phonon drag and polarons are left out, and whether the crystal can be so doped or so heated isn't calculated.", "The remaining notes are on the crystal's structure and ground state.", "Without spin–orbit coupling, a narrow gap in r²SCAN+rVV10 of a compound of Sb, Te, Hg or Tl can be too wide as well as too narrow."], "caution": "Some of these results are doubtful; see the notes after them.", "structure": {"cell": {"a": 14.17, "b": 4.289, "c": 7.339, "beta": 100.29}, "sites": [["Mg", "2a", 0, 0, 0], ["Mg", "2a", 0.2525, 0, 0.7483], ["Hg", "2a", 0.5027, 0, 0.5032], ["Hg", "2a", 0.75, 0, 0.2372], ["Se", "2a", 0.0693, 0, 0.7], ["Se", "2a", 0.3118, 0, 0.4379], ["Se", "2a", 0.5585, 0, 0.1754], ["Se", "2a", 0.8164, 0, 0.9197]], "relaxed_in": "r²SCAN+rVV10", "starting_structure": "a calculated one from the Alexandria database"}, "values": {"net_doping_per_cm3": [1e+18, 1e+19, 1e+20, 1e+21], "seebeck_coefficient_microvolt_per_K": {"300 K": [486, 295, 143, 55], "600 K": [623, 426, 243, 103], "900 K": [652, 500, 308, 144]}, "seebeck_coefficient_with_scattering_by_density_of_states_microvolt_per_K": {"300 K": [389, 200, 62, 12], "600 K": [515, 320, 143, 40], "900 K": [-60, 383, 208, 72]}, "seebeck_coefficient_by_axis_microvolt_per_K": {"best conducting": {"300 K": [474, 282, 130, 58], "600 K": [612, 415, 234, 102], "900 K": [660, 492, 301, 139]}, "second": {"300 K": [502, 310, 150, 60], "600 K": [618, 421, 233, 124], "900 K": [616, 490, 335, 169]}, "third": {"300 K": [534, 344, 189, 37], "600 K": [674, 476, 286, 78], "900 K": [663, 534, 302, 126]}}, "conductivity_over_relaxation_time_1e18_per_ohm_m_s": {"300 K": [0.038, 0.36, 3.0, 21], "600 K": [0.028, 0.27, 2.6, 20], "900 K": [0.024, 0.23, 2.2, 18]}, "conductivity_over_relaxation_time_by_axis_1e18_per_ohm_m_s": {"best conducting": {"300 K": [0.078, 0.75, 5.8, 37], "600 K": [0.052, 0.52, 4.7, 35], "900 K": [0.042, 0.41, 3.9, 32]}, "second": {"300 K": [0.023, 0.22, 2.0, 14], "600 K": [0.018, 0.18, 1.7, 14], "900 K": [0.015, 0.14, 1.4, 13]}, "third": {"300 K": [0.012, 0.12, 1.2, 13], "600 K": [0.013, 0.13, 1.3, 11], "900 K": [0.014, 0.13, 1.3, 9.8]}}, "undoped_seebeck_coefficient_microvolt_per_K": {"600 K": -628, "900 K": -429}, "undoped_seebeck_coefficient_with_scattering_by_density_of_states_microvolt_per_K": {"600 K": -835, "900 K": -549}, "undoped_seebeck_coefficient_by_axis_microvolt_per_K": {"best conducting": {"600 K": -485, "900 K": -340}, "second": {"600 K": -718, "900 K": -497}, "third": {"600 K": -742, "900 K": -484}}, "undoped_conductivity_over_relaxation_time_1e18_per_ohm_m_s": {"600 K": 0.00024, "900 K": 0.012}, "undoped_conductivity_over_relaxation_time_by_axis_1e18_per_ohm_m_s": {"best conducting": {"600 K": 0.0003, "900 K": 0.015}, "second": {"600 K": 0.00022, "900 K": 0.011}, "third": {"600 K": 0.00021, "900 K": 0.01}}, "undoped_carriers_of_each_sign_per_cm3": {"600 K": 1200000000000000.0, "900 K": 6.6e+16}, "fermi_level_below_the_valence_band_top_eV": {"300 K": [-0.08, -0.02, 0.07, 0.22], "600 K": [-0.23, -0.11, 0.02, 0.21], "900 K": [-0.42, -0.24, -0.05, 0.18]}, "conductivity_mass_in_electron_masses": {"300 K": [0.75, 0.78, 0.93, 1.3], "600 K": [1.0, 1.0, 1.1, 1.4], "900 K": [1.2, 1.2, 1.3, 1.5]}, "seebeck_mass_in_electron_masses": {"300 K": [0.94, 0.98, 1.2, 1.8], "600 K": [1.4, 1.4, 1.5, 1.9], "900 K": [1.6, 1.6, 1.7, 1.9]}, "highest_power_factor_over_relaxation_time_1e10_W_per_m_K2_s": {"300 K": 7.5, "600 K": 22, "900 K": 38}, "doping_at_that_power_factor_per_cm3": {"300 K": 4e+20, "600 K": 6e+20, "900 K": 1e+21}, "seebeck_coefficient_at_that_power_factor_microvolt_per_K": {"300 K": 85, "600 K": 129, "900 K": 144}, "with_a_coefficient_of_at_least_100_microvolt_per_K": {"highest_power_factor_over_relaxation_time_1e10_W_per_m_K2_s": {"300 K": 7.3}, "doping_at_that_power_factor_per_cm3": {"300 K": 3e+20}, "seebeck_coefficient_at_that_power_factor_microvolt_per_K": {"300 K": 101}}, "gap_of_these_bands_eV": 1.0}, "ground_state": {"method": "r²SCAN+rVV10", "program": "dft", "energy_above_hull_meV_per_atom": 35, "magnetic_order": "none"}, "notes_on_the_results": {"notes": ["The undoped crystal's own electrons and holes change the coefficient by 10 μV/K or more up to 10¹⁸ per cm³ at 900 K, and the second set's often at heavier doping and lower temperature too. Those values hang on the gap, and on giving electrons and holes the same relaxation time. r²SCAN usually makes a gap too narrow. HSE06 gives these bands a gap of 1.43 eV.", "The bands have a gap of 1.00 eV, against a gap of 1.07 eV without spin–orbit coupling.", "Within 0.3 eV of their top, the valence bands have maxima at Γ (one valley) and at Γ (one valley, 0.10 eV lower).", "The undoped values hang on the gap, and the coefficient above all on the assumption that electrons and holes have the same relaxation time. At 600 and 900 K they hold only for a perfect crystal, since a real one's defects can outnumber so few carriers. At 600 K the coefficient can be tens of μV/K off, since the sums count no state over 18 kT from the Fermi level. At 300 K the gap is too wide for the sums to give them.", "The highest power factor is sought among the dopings of 10¹⁷ to 10²¹ per cm³ that give the coefficient the carriers' own sign, and leave the Fermi level within 0.5 eV of the gap. At 900 K it is still rising at one of those limits. At 300 K its coefficient is under 100 μV/K in size, so the carriers' own conduction of heat would leave a poor thermoelectric."]}, "run_times": {"this_property": ["r²SCAN single point, 2 runs (8 atoms): 17 s (48 k-points) and 36 s (200 k-points) on 4 vCPUs (AMD EPYC).", "r²SCAN single point with band energies, 2 runs (8 atoms, 48 k-points): 14 s (bands at 5 k-points) and 41 s (bands at 97 k-points) on 4 vCPUs (AMD EPYC).", "r²SCAN+SOC single point with band energies, 4 runs (8 atoms, 48 k-points): from 11 s (bands at 5 k-points) to 40 s (bands at 117 k-points) on 16 vCPUs (AMD EPYC), summing to 1.8 min.", "BoltzTraP2, band interpolation and Boltzmann transport (8 atoms, 12 bands, 221 irreducible k-points): 20 s on 4 vCPUs (Intel Xeon).", "BoltzTraP2, band interpolation and search for valleys (8 atoms, 12 bands, 221 irreducible k-points): 16 s on 4 vCPUs (Intel Xeon).", "Together these used 38 vCPU-minutes."]}}